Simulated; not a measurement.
{"formula": "Ni6SiB2", "space_group": "Immm", "property": "electric field gradients and quadrupole couplings", "method": {"name": "r²SCAN", "program": "our DFT code", "known_error": "In our tests on 74 crystals, 83 quadrupole couplings of various elements lay typically 10% from the measured ones, and within 25% four times in five, though small ones can be far off."}, "notes": ["The gradients are for atoms at rest. Vzz is the tensor's principal value of largest size. A coupling is the size of eQVzz/h, for the isotope's tabulated quadrupole moment Q (Stone, IAEA, INDC(NDS)-0833, 2021). A site's number counts its element's sites in the structure's order."], "caution": "Some of these results are doubtful; see the notes after them.", "values": {"sites": {"Ni1": {"Vzz_1e21_V_per_m2": -4.18, "asymmetry": 0.72, "isotope": "61Ni", "quadrupole_coupling_size_MHz": 16.4, "highest_NQR_line_MHz": 8.87}, "Ni2": {"Vzz_1e21_V_per_m2": -4.02, "asymmetry": 0.84, "isotope": "61Ni", "quadrupole_coupling_size_MHz": 15.7, "highest_NQR_line_MHz": 8.75}, "Ni3": {"Vzz_1e21_V_per_m2": -3.83, "asymmetry": 0.82, "isotope": "61Ni", "quadrupole_coupling_size_MHz": 15.0, "highest_NQR_line_MHz": 8.31}, "Si1": {"Vzz_1e21_V_per_m2": -2.14, "asymmetry": 0.87}, "Si2": {"Vzz_1e21_V_per_m2": -1.28, "asymmetry": 0.25}, "B1": {"Vzz_1e21_V_per_m2": 0.93, "asymmetry": 0.62, "Vzz_axis": "along b (along its bonds to B and Si)", "isotope": "11B", "quadrupole_coupling_size_MHz": 0.915, "highest_NQR_line_MHz": 0.486}, "B2": {"Vzz_1e21_V_per_m2": 0.29, "asymmetry": 0.07, "Vzz_axis": "along b", "isotope": "11B", "quadrupole_coupling_size_MHz": 0.287, "highest_NQR_line_MHz": 0.144}}}, "structure": {"cell": {"a": 6.625, "b": 6.731, "c": 7.551}, "sites": [["Ni", "8l", 0, 0.1956, 0.2418], ["Ni", "8m", 0.3112, 0, 0.3289], ["Ni", "8n", 0.2941, 0.1888, 0], ["Si", "2a", 0, 0, 0], ["Si", "2c", 0.5, 0.5, 0], ["B", "4g", 0, 0.3434, 0], ["B", "4j", 0.5, 0, 0.1209]], "relaxed_in": "r²SCAN", "starting_structure": "a calculated one from the Alexandria database"}, "ground_state": {"method": "r²SCAN", "program": "our DFT code", "energy_above_hull_meV_per_atom": 25, "magnetic_order": "none"}, "notes_on_the_results": {"notes": ["By Löwdin's projections, B1's p orbital along the axis of Vzz holds 0.81 electrons, and the two across it 1.02 each on average; B2's p orbital along the axis of Vzz holds 0.97 electrons, and the two across it 0.95 each on average. These counts move charge from anions to cations, so they compare only between sites with like neighbours, and to about 0.03 electron. In our tests such counts followed large changes of a gradient, but not always those of about 10%.", "The gradient at Ni1, Ni2 and Ni3 is less sure than the known error says. In our repeats of gradients over 0.3 × 10²¹ V/m² that passed our other checks, our DFT code's and VASP's sizes differed by over a quarter at 17 of 48 sites of Ni and 12 of 44 of Ir, against 4% of all others.", "At Ni1, Ni2, Ni3, Si1 and Si2, a coarser mesh of k-points may change the gradient by up to a quarter, or by 0.04 × 10²¹ V/m² where it is small.", "Where the asymmetry is near 1, Vzz's sign and axis say little."]}, "run_times": {"this_property": ["Our DFT code, r²SCAN single point with electric field gradients, 2 runs (18 atoms): 18 s (8×8×8 k-mesh) and 38 s (11×11×11 k-mesh) on 16 vCPUs (AMD EPYC).", "Our DFT code, r²SCAN single point (18 atoms, 8×8×8 k-mesh): 24 s on 16 vCPUs (AMD EPYC).", "Together these used 21 vCPU-minutes."]}}